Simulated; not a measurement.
{"step": "Rh(CH2CHCH2)3* → Rh(CH2CHCH2)2* + CH2CHCH2*", "covered_by": "NH*, 6 in the cell, or 3.8 a nm²", "face": "Rh(111)", "about": "Part of a network of reactions for the thermal atomic layer deposition of Rh on itself. The slab was cut from the crystal at rev-vdW-DF2's lattice (a = 3.811 Å), and is 6.6 Å thick, with its lowest 50% of atoms held. In rev-vdW-DF2's tests of this slab with Cl, CO and an adatom, a finer k-mesh than the energies' moved an energy of adsorption by up to 0.01 eV (0.6%), a wider cell (where the site was the same) by 0.04 eV (2.1%), and more held layers by 0.06 eV (3.0%), where the percentages are of those energies' mean size. The clean slab has no moment in rev-vdW-DF2, but r²SCAN+rVV10 has a magnetic state that is 3 meV an atom lower, which isn't used.", "method": "Plane-wave PAW DFT in our DFT code. rev-vdW-DF2 made the structures and vibrations, from starts that learned potentials proposed, and r²SCAN+rVV10, optB88-vdW and RPBE are single points on those structures. optB88-vdW is close kin to rev-vdW-DF2, so their agreement shows little. RPBE has no dispersion, so it binds large fragments too weakly, to the slab and to each other. A star marks what is adsorbed. Energies are electronic, with no zero-point energy unless they say so. PET-MAD ran with D3 dispersion. The slab is Rh100, with its lowest 50 atoms held, in a cell of 1.57 nm² by 27.5 Å, with a dipole correction. Its k-mesh is 2×2 shifted for structures and 3×3 for energies, which are extrapolated from a Gaussian smearing of 0.2 eV. Each energy had a search for lower electronic states. rev-vdW-DF2's also tested for a magnet, and the other methods have spin only where it found one. In a bond or a structure the slab's atoms are marked (s) and the layer's (l), and z is from the slab's highest atom under the layer alone. Atoms count as bonded within 1.22 times the sum of their covalent radii plus 0.1 Å, and hollows of different stacking aren't told apart. Wavenumbers are with the slab held still, so by the reduced mass the stretch of a bond to one of its atoms is too low, by up to about half where that atom is much the lighter. The layer is held still too, so the stretch of a heavy atom's bond to one of its light atoms can be several times too low. The layer's copies are spectators, and whatever the equation names is added to them. Every structure has that same count, which stay whole on the slab but are arranged anew, and its energy is taken against the layer alone, as its own search arranged it, which needn't be the lowest way. What is added can squeeze the spectators into the rest of a small cell, which can cost more than on a wide face at this coverage. Only a metal atom that is added, bare or in a complex, may bond to spectators, and not if one of its ligands is their like. Any other bond to one counts as another species, and so as another step. Whether such a layer would form, or last at a process's temperature, isn't tested here. Each reactant and product is at its lowest found, in a cell of its own with the whole layer. But Rh(CH2CHCH2)3* was sought by landing the free molecule, so a lower form may lie behind a barrier. A path may pass through such a form, and the values still count from the given one.", "the_layer_alone_in_rev-vdW-DF2": {"copies_by_their_bonds": {"N to 3 Rh": 6}}, "search": "The learned potential PET-MAD began 32 scans, tried tops in 64 further arrangements of the spectators, and refined the lowest. A further search put DFT's top on the clean face among the spectators. Another search began from a low pose of Rh(CH2CHCH2)3* that DFT had relaxed. DFT tried only the lowest few paths, and a lower one may exist. Moves between sites, of the spectators too, are taken to be faster than the step.", "known_errors": ["Against 15 barriers of small molecules on Ru, Rh, Ir and NiAl, derived from measurements (three are those of functionals that match molecular beams, one of them RPBE), the mean absolute error was 0.41 eV (46% of the mean size) in rev-vdW-DF2, 0.50 (55%) in r²SCAN+rVV10, 0.35 (39%) in optB88-vdW and 0.16 (18%) in RPBE. On average rev-vdW-DF2 put the 7 from the gas 0.56 eV (77%) too low, the 5 splittings on the surface 0.29 eV (31%) too low and the 3 recombinations 0.28 eV (22%) too high. In rev-vdW-DF2, 29 differences between them of over 0.2 eV (0.87 on average) were 58% off, and 86% had the right sign. So rev-vdW-DF2 missed our pass mark (0.2 eV and 25%, with differences under 50% off and 85% right in sign). RPBE met it. Trends between faces are barely tested. No measured case had a halogen, a precursor or a large ligand, or was on Mo or a silicide.", "In all 26 whole reactions that were checked against tabulated enthalpies (of metal halides, carbonyls and RuO₄), all four methods put the way from the gaseous precursor to the film too far uphill, by a mean 1.6 to 1.9 eV a molecule (47% to 57% of the mean size). Their spread doesn't show this error, and how it's shared among the steps is unknown.", "That check is of clean faces. Among spectators only two values were checked, water's binding among O on Ru and CO's barrier to burning among O on Rh (with 0.44 of a layer, against the measured 0.5), and the mean absolute error was 0.18 eV (20% of the mean size) in rev-vdW-DF2, 0.33 (37%) in r²SCAN+rVV10, 0.18 (21%) in optB88-vdW and 0.27 (30%) in RPBE. These are too few for a pass.", "A lower arrangement may exist. A fragment that is no step's reactant has seldom had such a start.", "Of 161 random states and tops on covered faces, a search twice as long from another seed found one lower by over 0.1 eV for 29 (18%), by 1.12 eV at most, and only a higher one for 25. It found one for 1 of the 2 that had none.", "In 14 random cases with no spin in the narrower cells, VASP's r²SCAN+rVV10 gave the saddles' heights over their two ends within 0.008 eV of this program's on average (1.0% of their mean size), and 0.04 eV at worst."], "outcome": "The top is a saddle that was converged on DFT's forces, with a negative curvature along its mode. DFT relaxations from its two sides gave the structures before and after it. Those could stop at 0.05 eV/Å, so either may be a shelf and no true minimum. It's the highest point of a path of several stages, not all of which DFT followed. This stage only stretches the bond past its limit, and the step then ends over a later saddle, 0.09 eV lower in rev-vdW-DF2.", "top_above_the_reactants_eV": {"covered": {"rev-vdW-DF2": 0.36, "r²SCAN+rVV10": 0.31, "optB88-vdW": 0.35, "RPBE": 0.38, "range": "0.07 eV, 20% of their mean size (0.05 eV without RPBE)"}, "clean": {"rev-vdW-DF2": 0.0, "r²SCAN+rVV10": -0.05, "optB88-vdW": 0.02, "RPBE": -0.05}}, "top_above_the_free_molecule_eV": {"covered": {"rev-vdW-DF2": -1.78, "r²SCAN+rVV10": -2.36, "optB88-vdW": -1.78, "RPBE": 1.01, "range": "3.37 eV, 195% of their mean size (0.58 eV without RPBE)", "signs": "differ, but only by RPBE's"}, "clean": {"rev-vdW-DF2": -2.86, "r²SCAN+rVV10": -3.44, "optB88-vdW": -2.82, "RPBE": -0.27}}, "rise_of_the_top_from_the_clean_face_eV": {"rev-vdW-DF2": 1.08, "r²SCAN+rVV10": 1.07, "optB88-vdW": 1.04, "RPBE": 1.29, "range": "0.25 eV, 22% of their mean size (0.04 eV without RPBE)", "signs": "agree"}, "rates": {"about": "By transition-state theory, at kT/h over the highest in free energy of the top and the two sides, with no tunnelling, diffusion or count of equivalent paths. Where two fragments meet, a constant is per site, and is to be multiplied by both coverages. The adsorbate's atoms vibrate harmonically on a rigid slab, with imaginary modes and those under 50 cm⁻¹ raised to that, which understates the entropy of what is loosely bound. They leave out the layer's own vibrations and the entropy of its arrangements. The products apart have no energy here, so no rise to them is counted.", "°C": [200, 300, 400], "forward": {"rev-vdW-DF2_zero_point_change_to_the_top_eV": -0.01, "rev-vdW-DF2_prefactor_over_the_top_at_300_°C_per_s": "1.2e+13", "log10_rate_constant_per_s": {"rev-vdW-DF2": [9.3, 10.0, 10.5], "r²SCAN+rVV10": [9.8, 10.4, 10.9], "optB88-vdW": [9.4, 10.1, 10.5], "RPBE": [9.0, 9.8, 10.3], "range": [0.8, 0.6, 0.6], "range_without_RPBE": [0.5, 0.4, 0.4]}}, "from_the_gas": {"about": "Of an ideal gas that is trapped at every collision, and then either leaves or takes this step, on 15 sites a nm². It assumes a free way to where the path begins, which may be a ready hole in the layer, so the real chance may be orders of magnitude lower.", "collisions_per_site_and_s_at_10_Pa": [5400.0, 4900.0, 4500.0], "log10_chance_per_collision_if_the_way_in_is_free": {"rev-vdW-DF2": [0.0, 0.0, 0.0], "r²SCAN+rVV10": [0.0, 0.0, 0.0], "optB88-vdW": [0.0, 0.0, 0.0], "RPBE": [-16.4, -14.6, -13.3], "range": [16.4, 14.6, 13.3], "range_without_RPBE": [0.0, 0.0, 0.0]}}}, "in_rev-vdW-DF2": {"apart": {"Rh(CH2CHCH2)3*": "Rh to 3 Rh; C to 1 Rh (×3); C to 2 Rh; H to 1 Rh"}, "along_the_path": {"before": {"eV_against_the_top_on_the_structures_mesh": -0.01, "parting_Rh1–C21_Å": 2.49, "bonded": "Rh to 3 Rh; C to 1 Rh (×4); C to 2 Rh; H to 1 Rh"}, "top": {"eV_against_the_top_on_the_structures_mesh": 0.0, "parting_Rh1–C21_Å": 2.56, "bonded": "Rh to 3 Rh; C to 1 Rh (×4); C to 2 Rh; H to 1 Rh"}, "after": {"eV_against_the_top_on_the_structures_mesh": -0.14, "parting_Rh1–C21_Å": 2.8, "bonded": "Rh to 3 Rh; C to 1 Rh (×4); C to 2 Rh; H to 1 Rh"}}, "at_the_top": {"bonds_to_the_slab_Å": {"Rh1–Rh(s)": [2.6, 2.65, 2.7], "C7–Rh(s)": [2.12], "C10–Rh(s)": [2.11], "C18–Rh(s)": [2.11], "C21–Rh(s)": [2.45], "C23–Rh(s)": [2.2, 2.37], "H24–Rh(s)": [1.96]}, "own_bonds_Å": {"Rh1–C2": 2.17, "Rh1–C5": 2.25, "C2–C5": 1.41, "C5–C7": 1.47, "Rh1–C13": 2.19, "C10–C13": 1.48, "Rh1–C15": 2.12, "C13–C15": 1.42, "C18–C21": 1.44, "Rh1–H22": 1.9, "C21–C23": 1.43}, "bader_charge_e": -0.34, "bader_charges_e": {"Rh1": 0.29, "C2": -0.11, "C5": -0.05, "C7": -0.1, "C10": -0.1, "C13": -0.05, "C15": -0.11, "C18": -0.09, "C21": -0.1, "C23": -0.16}, "work_function_eV": {"the_layer_alone": 4.21, "with_it": 3.73}, "wavenumbers_cm-1": "29 77 81 111 129 132 144 156 170 181 213 229 237 301 335 346 371 407 412 417 437 447 505 513 619 642 669 704 734 761 857 867 878 886 905 916 925 932 942 972 984 1001 1002 1018 1022 1089 1156 1166 1200 1203 1207 1301 1344 1353 1386 1389 1399 1408 1455 1467 2516 2603 2904 2904 2946 2973 2982 2996 2996 3000 3047 3047 3054 3076 3082", "to_the_nearest_spectators_Å": ["H6–H(l) 2.13", "H16–H(l) 2.35", "H9–N(l) 2.66"], "structure_Å": "Rh1 0.00 0.00 2.10; C2 -1.17 0.56 3.84; H3 -1.88 -0.22 4.13; H4 -0.49 0.87 4.64; C5 -1.54 1.47 2.83; H6 -1.01 2.43 2.79; C7 -2.84 1.44 2.15; H8 -3.38 2.39 2.29; H9 -3.47 0.60 2.49; C10 2.78 1.58 2.14; H11 2.97 2.65 2.29; H12 3.71 1.01 2.31; C13 1.68 1.10 3.00; H14 1.18 1.87 3.59; C15 1.61 -0.24 3.46; H16 2.34 -0.95 3.06; H17 1.24 -0.47 4.46; C18 -0.28 -3.57 2.09; H19 0.72 -3.57 2.53; H20 -0.84 -4.49 2.27; C21 -1.02 -2.35 2.22; H22 -0.58 -1.60 2.94; C23 -2.41 -2.21 1.91; H24 -2.96 -3.20 1.84; H25 -3.01 -1.49 2.47; Rh(s) -1.59 -1.08 0.20; Rh(s) 1.12 -0.98 -0.10; Rh(s) -0.21 1.32 -0.14; Rh(s) -2.86 1.34 0.04; Rh(s) 2.49 1.34 0.07; Rh(s) -0.17 -3.40 -0.02; Rh(s) -2.92 -3.34 -0.11; H(l) -0.21 4.31 2.20; H(l) 3.83 -2.56 2.19; N(l) -5.62 -0.22 1.17"}}, "notes": ["Where a top lies below the reactants or the products, the barrier is only the rise to the higher of those.", "In RPBE the reactant lies above the free molecule at this structure, so barriers and rates from that state mean little there."], "doubts": ["The barrier to getting through the layer from the gas has no estimate here, and may be what limits this step.", "Some of these results are doubtful; see the notes after them."], "notes_on_the_results": {"doubts": ["On PET-MAD 8 of 64 starts of Rh(CH2CHCH2)3* on the clean face broke up, so it may split as it lands. Its state is only the lowest that stayed whole.", "On a rigid slab the saddle has no imaginary mode, so its lowest one is left out of the rates."]}, "run_times": ["a search for a fragment's layers with the learned potential PET-MAD (162 atoms): 2,649 s on 16 vCPUs (AMD EPYC).", "anneals by molecular dynamics, and relaxations with a learned potential, and not DFT (112 atoms): 134 s on one shared H100.", "relaxations with a learned potential, and not DFT (112 atoms): 1 s on one shared H100.", "rev-vdW-DF2 relaxation of a slab in our DFT code, 4 runs (112 atoms): 78 to 91 s each on 16 vCPUs (AMD EPYC).", "rev-vdW-DF2 single point on a slab in our DFT code, with a search for lower electronic states, 4 runs (112 to 137 atoms): 47 to 2,268 s each on 16 vCPUs (AMD EPYC, AMD EPYC 9755).", "a search for a fragment's poses with the learned potential PET-MAD (125 atoms): 641 s on 16 vCPUs (AMD EPYC).", "a search for a step's saddles with the learned potential PET-MAD, 4 runs (125 to 137 atoms): 2,717 to 3,179 s each on 16 vCPUs (AMD EPYC, Intel Xeon).", "a search for a fragment's poses among spectators with the learned potential PET-MAD (137 atoms): 410 s on 16 vCPUs (AMD EPYC).", "rev-vdW-DF2 search for a saddle and its ends in our DFT code, with the learned potential PET-MAD choosing the steps, 5 runs (137 atoms): 1,079 to 13,609 s each on 16 vCPUs (AMD EPYC, Intel Xeon).", "r²SCAN+rVV10 single point on a slab in our DFT code, with a search for lower electronic states, 2 runs (112 to 137 atoms): 288 to 976 s each on 16 vCPUs (AMD EPYC).", "optB88-vdW single point on a slab in our DFT code, with a search for lower electronic states, 2 runs (112 to 137 atoms): 104 to 449 s each on 16 vCPUs (AMD EPYC).", "RPBE single point on a slab in our DFT code, with a search for lower electronic states, 2 runs (112 to 137 atoms): 91 to 189 s each on 16 vCPUs (AMD EPYC).", "rev-vdW-DF2 relaxation of a held top in our DFT code, with the learned potential PET-MAD choosing the steps (137 atoms): 277 s on 16 vCPUs (Intel Xeon).", "rev-vdW-DF2 force constants of an adsorbate by finite differences in our DFT code, 5 runs (137 atoms): 1,173 to 3,100 s each on 16 vCPUs (AMD EPYC, AMD EPYC 9755, Intel Xeon 6975P-C)."]}